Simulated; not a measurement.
{"material": "amorphous Si₉₃Ca₇ oxide", "family": "silicate glasses and oxynitrides", "design": {"base": "Si", "second": "Ca", "second_percent": 7, "third": null, "third_percent": 0, "fourth": null, "fourth_percent": 0, "nitrogen": 0}, "nominal_atomic_percent": {"Ca": 2.39, "O": 65.87, "Si": 31.74}, "method": "One cell of this glass, which learned potentials quenched from the melt and DFT then relaxed. One cell's values scatter about the glass's. Springs kept the hot anions from pairing. So fast a quench leaves more disorder than a real glass has, and the composition may really crystallise or unmix. VASP then calculated the cells in r²SCAN+rVV10 at one k-point, without spin. A cell counts as relaxed if no force is over 0.15 eV/Å. A learned potential proposes how the ions follow a strain or a field, and directions in which it slides are pinned. That can leave one cell's modulus a fifth too high. The moduli are Voigt's averages, an upper bound. Neighbours are counted within 1.32 times the cation's usual distance to its three nearest anions, and their means are over the cations. The mean bond length averages each kind of bond's median. The formation energy is from the elements' crystals and molecules, whose runs had their own cutoff and k-meshes, with no correction. The electrons' responses are plain r²SCAN's. The spectrum is of independent electrons on a finer mesh, with the empty bands raised by HSE06's shift. Tauc's line is fitted where α is 30,000 to 200,000 per cm, and no gap is given where it ends well below the cells' lowest transitions. The index is at 633 nm, from ε∞ in a finite field, with that spectrum's dispersion.", "check_against_measurements": {"summary": "Against measurements on dense films and bulk glasses of oxides and oxynitrides, this method's mean error, and its root-mean-square error in a change, were: density 1% low and 5% (45 cases); Young's modulus 18% low and 21% (29 cases); index 1% high and 3% (34 cases); dielectric constant κ 3% low and 37% (76 cases); Tauc gap 13% low and 23% (31 cases, and 1 with no value). Over amorphous materials of all sorts, they were 1% high and 2% for 50 bond lengths, and 1% high and 13% for 53 coordination numbers. No formation energy or thermal conductivity was compared.", "properties": {"density": {"bar": "met", "least_change_taken_as_resolved": "12%"}, "Young's modulus": {"bar": "missed, with an error in a change of 21% (23% among films), against a bar of 11% and 64% for predicting no change", "least_change_taken_as_resolved": "26%"}, "refractive index": {"bar": "missed, with an error in a change of 4.1% among films, against a bar of 3.5% and 19% for predicting no change", "least_change_taken_as_resolved": "7%"}, "dielectric constant κ": {"bar": "missed, with an error in a change of 37% (45% among films), against a bar of 15% and 90% for predicting no change", "least_change_taken_as_resolved": "57%"}, "Tauc gap": {"bar": "missed, with an error in a change of 23%, against a bar of 9% and 39% for predicting no change", "least_change_taken_as_resolved": "26%"}, "mean bond length": {"bar": "missed, with an error in a change of 2.7% among films, against a bar of 2% and 22% for predicting no change", "least_change_taken_as_resolved": "4%"}, "mean coordination number": {"bar": "missed, with an error in a change of 13% (15% among films), against a bar of 10% and 69% for predicting no change", "least_change_taken_as_resolved": "17%"}}}, "atoms_in_the_cell": {"Ca": 2, "O": 66, "Si": 32}, "density_g_per_cm3": 2.305, "youngs_modulus_gpa": 60.92, "mean_coordination": 4.059, "mean_bond_length_angstrom": 1.677, "formation_energy_ev_per_atom": -2.975, "static_dielectric_constant": 4.313, "refractive_index": 1.487, "tauc_gap_ev": 7.237, "bulk_modulus_gpa": 42.214, "shear_modulus_gpa": 24.184, "electronic_dielectric_constant": 2.188, "hse06_gap_between_levels_at_gamma_ev": 5.967, "failures": [], "structure_from_the_learned_potential": {"cubic_cell_side_angstrom": 11.376, "positions_angstrom": {"Ca": [[2.928, 3.724, 6.642], [0.935, 7.508, 2.88]], "O": [[6.925, 4.083, 1.021], [0.579, 4.686, 9.6], [5.87, 4.26, 4.373], [3.226, 5.228, 5.134], [3.105, 0.556, 5.591], [1.862, 5.598, 1.567], [4.044, 7.485, 6.361], [10.902, 7.278, 6.849], [1.09, 9.579, 2.354], [4.93, 11.116, 11.371], [7.303, 11.05, 5.396], [7.138, 9.738, 0.596], [3.702, 4.507, 0.001], [2.295, 6.488, 10.403], [2.142, 3.073, 2.147], [1.983, 2.688, 10.569], [7.632, 8.171, 9.905], [1.772, 7.438, 5.358], [3.908, 7.377, 3.652], [0.119, 3.802, 0.735], [5.681, 7.185, 8.409], [0.749, 0.295, 6.764], [4.606, 2.286, 10.159], [0.521, 4.528, 3.488], [10.678, 9.636, 5.773], [8.316, 6.207, 0.709], [8.758, 1.863, 5.78], [10.447, 7.284, 4.307], [3.086, 4.407, 8.913], [10.406, 3.947, 5.601], [1.748, 6.367, 7.808], [8.408, 3.261, 10.392], [8.531, 8.012, 5.445], [5.969, 6.448, 2.05], [11.064, 0.467, 1.888], [7.688, 10.429, 7.897], [6.115, 8.977, 6.479], [9.475, 3.479, 7.935], [1.241, 9.092, 7.441], [10.806, 2.369, 9.967], [3.722, 7.101, 1.038], [5.044, 9.055, 1.88], [8.806, 1.204, 8.718], [6.75, 1.593, 0.167], [8.553, 7.9, 2.62], [7.787, 4.245, 6.176], [4.058, 2.344, 3.685], [6.293, 6.356, 5.963], [10.373, 10.441, 8.212], [8.052, 5.767, 4.087], [8.857, 10.541, 10.251], [5.178, 8.638, 10.599], [4.961, 2.412, 6.031], [9.529, 8.52, 0.309], [2.426, 0.531, 2.281], [4.378, 1.943, 1.26], [8.843, 0.513, 3.44], [10.534, 2.421, 3.476], [10.752, 6.6, 1.688], [1.205, 2.499, 5.265], [0.836, 0.108, 4.213], [3.257, 1.843, 7.827], [6.679, 1.824, 4.06], [6.09, 6.143, 10.793], [8.956, 2.193, 1.391], [5.286, 0.015, 7.107]], "Si": [[6.583, 10.485, 6.725], [0.106, 10.233, 7.075], [6.145, 7.518, 9.915], [1.885, 5.542, 9.176], [8.296, 9.23, 10.964], [1.141, 7.559, 6.881], [8.797, 7.191, 4.015], [5.531, 9.672, 0.438], [6.805, 5.703, 0.828], [2.946, 5.89, 0.389], [1.072, 4.242, 1.978], [9.361, 2.594, 9.275], [5.399, 2.712, 4.487], [5.17, 1.346, 0.016], [7.917, 0.975, 4.678], [1.011, 11.113, 2.618], [3.227, 1.92, 2.358], [4.15, 1.124, 6.757], [7.781, 2.808, 0.448], [0.508, 3.369, 10.59], [4.72, 7.499, 2.234], [1.517, 0.848, 5.445], [9.101, 3.347, 6.373], [11.369, 3.335, 4.466], [8.945, 10.99, 8.727], [10.14, 8.124, 5.697], [6.97, 5.161, 5.14], [9.394, 7.259, 1.319], [3.412, 3.369, 10.206], [3.314, 6.787, 5.088], [5.582, 7.513, 6.831], [9.847, 1.358, 2.472]]}}, "structure_relaxed_by_dft": {"cubic_cell_side_angstrom": 11.359, "positions_angstrom": {"Ca": [[2.921, 3.728, 6.629], [0.946, 7.477, 2.887]], "O": [[6.915, 4.074, 1.057], [0.583, 4.679, 9.593], [5.85, 4.264, 4.345], [3.187, 5.218, 5.106], [3.099, 0.558, 5.581], [1.869, 5.577, 1.559], [4.024, 7.451, 6.374], [10.87, 7.289, 6.849], [1.083, 9.544, 2.373], [4.941, 11.095, 11.343], [7.293, 11.032, 5.391], [7.134, 9.68, 0.602], [3.707, 4.491, 11.352], [2.307, 6.486, 10.39], [2.115, 3.051, 2.17], [1.987, 2.676, 10.546], [7.63, 8.141, 9.881], [1.758, 7.438, 5.353], [3.912, 7.379, 3.666], [0.114, 3.783, 0.736], [5.679, 7.139, 8.396], [0.737, 0.323, 6.753], [4.621, 2.283, 10.118], [0.514, 4.545, 3.486], [10.651, 9.644, 5.765], [8.314, 6.19, 0.713], [8.76, 1.852, 5.777], [10.437, 7.285, 4.304], [3.083, 4.408, 8.89], [10.384, 3.951, 5.594], [1.733, 6.373, 7.8], [8.392, 3.276, 10.391], [8.505, 8.015, 5.423], [5.978, 6.451, 2.068], [11.06, 0.466, 1.875], [7.667, 10.408, 7.891], [6.088, 8.96, 6.473], [9.45, 3.481, 7.928], [1.235, 9.102, 7.43], [10.787, 2.361, 9.944], [3.734, 7.078, 1.048], [5.024, 9.051, 1.88], [8.759, 1.212, 8.724], [6.742, 1.595, 0.183], [8.562, 7.899, 2.601], [7.762, 4.229, 6.149], [4.067, 2.322, 3.659], [6.282, 6.354, 5.931], [10.347, 10.448, 8.204], [8.05, 5.757, 4.064], [8.834, 10.523, 10.244], [5.174, 8.611, 10.579], [4.953, 2.413, 6.016], [9.541, 8.489, 0.29], [2.429, 0.509, 2.277], [4.337, 1.943, 1.219], [8.847, 0.505, 3.44], [10.531, 2.422, 3.468], [10.754, 6.566, 1.689], [1.21, 2.511, 5.251], [0.829, 0.12, 4.202], [3.247, 1.854, 7.818], [6.688, 1.835, 4.056], [6.083, 6.12, 10.792], [8.955, 2.195, 1.398], [5.275, 0.02, 7.1]], "Si": [[6.566, 10.466, 6.716], [0.098, 10.244, 7.069], [6.142, 7.487, 9.899], [1.883, 5.543, 9.164], [8.296, 9.196, 10.943], [1.129, 7.566, 6.877], [8.788, 7.187, 3.999], [5.525, 9.648, 0.435], [6.802, 5.692, 0.846], [2.956, 5.876, 0.389], [1.063, 4.236, 1.979], [9.334, 2.598, 9.27], [5.394, 2.711, 4.471], [5.167, 1.344, 0.001], [7.915, 0.969, 4.675], [1.01, 11.085, 2.613], [3.214, 1.906, 2.346], [4.141, 1.127, 6.748], [7.774, 2.809, 0.466], [0.508, 3.355, 10.575], [4.719, 7.493, 2.247], [1.513, 0.859, 5.431], [9.083, 3.343, 6.365], [11.354, 3.347, 4.459], [8.916, 10.982, 8.723], [10.112, 8.131, 5.69], [6.958, 5.156, 5.112], [9.402, 7.237, 1.309], [3.416, 3.357, 10.173], [3.295, 6.778, 5.086], [5.569, 7.492, 6.824], [9.847, 1.353, 2.47]]}}, "run_times": ["melt and quench on the learned potential PET-MAD-S 1.6 (with VASP's single points, to correct its pressure), 6 runs (99 to 100 atoms): 4,187 to 6,461 s each on 4 vCPUs (AMD EPYC).", "r²SCAN+rVV10 relaxation in VASP, 6 runs (99 to 100 atoms): 210 to 3,032 s each on 16 vCPUs (AMD EPYC, Intel Xeon).", "r²SCAN response to a field in VASP, 4 runs (99 to 100 atoms): 1,229 to 2,000 s each on 16 vCPUs (AMD EPYC).", "r²SCAN+rVV10 force constants in VASP, 4 runs (99 to 100 atoms): 457 to 824 s each on 16 vCPUs (AMD EPYC, Intel Xeon).", "r²SCAN+rVV10 elastic constants in VASP, 6 runs (99 to 100 atoms): 604 to 883 s each on 16 vCPUs (AMD EPYC, Intel Xeon).", "HSE06 levels in VASP, 4 runs (99 to 100 atoms): 126 to 223 s each on 16 vCPUs (AMD EPYC).", "r²SCAN optical spectrum in VASP, 4 runs (99 to 100 atoms): 479 to 853 s each on 16 vCPUs (AMD EPYC, Intel Xeon).", "r²SCAN response to a field in VASP (again, by damped steps, as the Born charges had missed their sum rule), 2 runs (99 to 100 atoms): 2,110 to 2,355 s each on 16 vCPUs (AMD EPYC)."]}